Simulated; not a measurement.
{"formula": "AgGaSn", "space_group": "P4/nmm", "property": "orbital make-up of the electronic states", "method": {"name": "r²SCAN, with Löwdin's projections of the states", "program": "our DFT code", "known_error": "In our tests on 61 crystals, our DFT code and VASP agreed within 0.05 eV on a centre and 1 point on a share nine times in ten, but another choice of orbitals often changes a share by 10 to 60% of itself, and typically moves a centre by 0.1 eV, or by 0.3 for an early metal's d and 0.7 for a metal's p."}, "notes": ["Our DFT code projects the states on free atoms' orbitals, made orthogonal by Löwdin's method, and our own script averages over energy, so counts and shares are approximate.", "A shell's centre is the mean energy of the middle 80% of its filled states, over all its element's atoms, and its marks are the means around their 10% and 90% points. Its count includes its share of the bonds, so a formally empty shell has one too.", "Energies are from the Fermi level, and states are counted down to −12 eV, or −17 for Ga 4s, Ga 4p, Sn 5s and Sn 5p. A shell may have gaps between its marks, so its centre is a mean and needn't be a level. Weight in a distant band can pull a mark far out, and the centre too.", "Densities of states are of both spins, and are converged to about 5%, except beside narrow peaks and in dips. Those at the Fermi level are averaged over about 0.1 eV, so beside a steep edge they take in its tail.", "The rest of the states lies in shells that aren't named, such as most elements' outer s, or in no orbital, as between the atoms. Most metals' empty p shells aren't projected on, so their neighbours' counts and shares take in part of that weight.", "These states are calculated without spin–orbit coupling, which would split Sn 5p.", "The remaining notes are on the crystal's structure and ground state.", "r²SCAN puts grey tin, the reference for Sn, about 0.1 eV per atom too far below white tin, the metal (against the real difference in Mehl et al., arXiv:2010.07168). So a metal's formation energy can be about 0.1 eV too high for each Sn atom, as our fit to measured intermetallics also finds, with a wide scatter. That changes its energy above the hull only where elemental Sn is a competing phase."], "values": {"filled_shells": {"Ag 4d": {"electrons_per_atom": 9.7, "centre_eV": -5.48, "lower_mark_eV": -6.4, "upper_mark_eV": -4.3}, "Ga 4s": {"electrons_per_atom": 1.3, "centre_eV": -5.89, "lower_mark_eV": -9.5, "upper_mark_eV": -1.0}, "Ga 4p": {"electrons_per_atom": 2.0, "centre_eV": -4.02, "lower_mark_eV": -8.5, "upper_mark_eV": -0.7}, "Sn 5s": {"electrons_per_atom": 1.7, "centre_eV": -6.7, "lower_mark_eV": -9.6, "upper_mark_eV": -1.8}, "Sn 5p": {"electrons_per_atom": 2.5, "centre_eV": -3.05, "lower_mark_eV": -7.5, "upper_mark_eV": -0.5}}, "states_at_the_fermi_level_per_eV_per_atom": 0.36, "mean_states_per_eV_per_atom_in_ranges_from_the_fermi_level": {"−1.5 to 0 eV": 0.39, "−0.3 to 0 eV": 0.38, "0 to 0.3 eV": 0.36, "0 to 1.5 eV": 0.37}, "shares_at_the_fermi_level_percent": {"Sn 5p": 40, "Ga 4p": 24, "Ga 4s": 14, "Sn 5s": 8, "Ag 4d": 7, "the rest": 7}, "states_at_the_fermi_level_per_eV_per_atom_of_its_element": {"Ag 4d": 0.071, "Ga 4s": 0.15, "Ga 4p": 0.26, "Sn 5s": 0.087, "Sn 5p": 0.44}}, "structure": {"origin_choice": 2, "cell": {"a": 4.041, "c": 7.642}, "sites": [["Ag", "2c", 0.25, 0.25, 0.2444], ["Ga", "2a", 0.75, 0.25, 0], ["Sn", "2c", 0.25, 0.25, 0.6199]], "relaxed_in": "r²SCAN", "starting_structure": "a calculated one from the Alexandria database"}, "ground_state": {"method": "r²SCAN", "program": "our DFT code", "energy_above_hull_meV_per_atom": 135, "magnetic_order": "none"}, "notes_on_the_results": {"notes": ["Within 1.5 eV of the Fermi level the density of states, per eV and atom and averaged over about 0.1 eV, is highest (0.48) at −0.95 eV. Within 1.5 eV of the Fermi level it is lowest (0.29) at −1.40 eV."]}, "run_times": {"this_property": ["Our DFT code, r²SCAN single point with density of states (6 atoms, 405 k-points, 2,304-point k-mesh for the density of states): 57 s on 4 vCPUs (Intel Xeon)."]}}